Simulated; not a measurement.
{"material": "amorphous SiO₂/largely crystalline HfO₂ with an oxide layer of 50% Eu and 50% Lu, at 10.9×10¹⁴ cations/cm²", "family": "thinner and thicker dipole layers between amorphous silica and largely crystalline hafnia", "design": {"dopant": "Eu", "codopant": "Lu", "share": 50, "cations": 12}, "added_cations_1e14_per_cm2": {"Eu": 5.44, "Lu": 5.44}, "method": "Learned potentials made this structure. NEP89 quenched the two films, and PET-MAD relaxed them, and then, with every mass set to 25 u, melted the middle of the stack at 5000 K, held it at 3200 K for 4.5 ps, cooled it to 1400 K in 9 ps and then to 100 K, and relaxed it. r²SCAN in VASP at 420 eV (PAW, Γ point, dipole correction) then relaxed it for up to 12 steps, towards 0.12 eV/Å. Atoms tagged 0 stayed where the potentials put them, and those tagged 2 moved as one body. A threshold shift is the vacuum step of a blank, which is the same stack with a layer of HfO₂, less this stack's. The learned potential is poor for open 4f shells, so it melted Y in place of Eu, and only the DFT relaxation tells the two apart. There Eu is trivalent, with its 4f electrons held in the core, so their levels are left out of the gap. Our DFT code has no PAW file of Eu, Gd or Yb with 4f in the core, so VASP calculated these cells. The undoped ones are our DFT code's. The blank's layer has as many cations as this one. What HSE06 adds to the blank is taken from a blank with eight. No cell was tested for whether bonds still join the silica to the hafnia.", "check_against_measurements": "At this dose the method failed its check. With La, Al and Y, mean shifts from the blank were 0.37 V off, where predicting no shift gives 0.29, though the three came out in the measured order. From the stack with no layer, which wasn't the check's zero, they were 0.20 V off. The measured values were interpolated or scaled from other doses, and the other elements and quantities are unchecked at this one. No measured shift was compared for Eu. No measured shift was compared for Lu.", "limits": "There is no silicon channel, gate metal or fixed charge, and the layer was put at the interface by hand. The potentials have no explicit long-range electrostatics. PET-MAD's energies favour large dipoles more than r²SCAN's do, so it probably exaggerates differences between layers. The slab's free faces can set its gap. The melt's height is fixed by an assumed volume for each oxide, which the added thickness mostly repeats.", "note": "This is one small glass. Its step scatters from glass to glass by 0.6 to 1.2 V, depending on the layer, so only the mean of many is a prediction. A state's shares are of its weight inside VASP's PAW spheres, and another division would give other shares.", "zero_of_the_shifts": "The blank only adds HfO₂ to HfO₂, which should shift nothing, yet its vacuum step lies 0.41 ± 0.05 V from that of the stack with no layer, for an unknown cause. So the zero of these shifts is unsure by about that much, and those from the blank were mostly more negative than the measured ones.", "threshold_shift_of_all_cells_V": {"mean": -0.545, "standard_error": 0.083, "cells": 128, "mean_from_the_stack_with_no_layer": -0.135}, "r2SCAN": {"vacuum_step_hafnia_less_silica_eV": -1.925, "slab_gap_eV": 3.481, "highest_filled_state_shares": {"O": 0.88, "Si": 0.0, "Hf": 0.01, "Lu": 0.02, "Eu": 0.09}, "lowest_empty_state_shares": {"O": 0.15, "Si": 0.0, "Hf": 0.85, "Lu": 0.0, "Eu": 0.0}, "threshold_shift_V": 0.051, "largest_force_left_eV_per_angstrom": 0.585, "dopants": {"Eu": {"effective_coordination_number": 5.05, "oxygen_bond_angstrom": 2.293, "share_of_its_oxygens_on_Si": 0.29, "share_of_its_oxygens_on_Hf": 0.55}, "Lu": {"effective_coordination_number": 4.92, "oxygen_bond_angstrom": 2.202, "share_of_its_oxygens_on_Si": 0.43, "share_of_its_oxygens_on_Hf": 0.35}}, "Si_O_Si_bridges": 42, "oxygens_on_one_Si": 13, "O_O_bonds": 0}, "structure_from_the_learned_potentials": {"cell_angstrom": [10.5, 10.5, 30.0], "elements": "O O O O Si O O Si O Si O Si O O O O O Si Si O O Si Si Si O Si O O O Si O O O Si Si O O O Si O Si O O Si O Si O O Si O O O O O Si O O O O O O Si O Si Si O O O Si O O Si O O Hf O O O O O Hf O Hf Hf O O O Hf Hf O Hf Hf O O Hf Hf O O O O O O O O O Hf O O Hf Hf O O O O O O O Hf O O O Hf Hf Hf O Hf Hf O O O Hf O O O Hf O O O Hf O Hf O Hf O O O O Lu O Lu O Eu O O O Eu Eu O Eu Lu Eu O Eu Lu O O O O O O Lu O O Lu", "tags": "111010101100111010101010011111110101000001110000000000011001110011110001112212122212112122222111111122121221212212112121112111222212211221112122111111111111111111111111111111", "positions_angstrom": [[2.171, 3.418, 11.367], [7.753, 8.138, 9.694], [6.609, 2.15, 12.01], [5.884, 2.443, 5.399], [0.583, 2.981, 10.925], [0.564, 1.267, 5.314], [5.763, 3.574, 19.105], [8.22, 1.629, 8.199], [8.882, 5.916, 9.032], [5.284, 5.817, 11.362], [4.979, 0.571, 7.165], [3.121, 4.092, 7.582], [8.266, 7.866, 13.314], [1.051, 9.006, 10.153], [0.107, 6.43, 13.945], [8.508, 2.124, 5.16], [0.12, 8.788, 12.607], [9.2, 8.319, 5.777], [1.598, 8.004, 8.957], [8.0, 7.351, 5.17], [5.69, 0.813, 9.855], [5.835, 0.018, 8.418], [9.805, 7.4, 12.903], [1.862, 1.843, 8.677], [3.276, 1.653, 5.531], [4.583, 7.639, 8.956], [7.92, 2.154, 9.731], [3.268, 4.723, 9.058], [0.042, 4.365, 10.282], [3.565, 3.67, 10.298], [4.612, 3.163, 13.198], [0.876, 6.595, 9.276], [7.012, 6.582, 7.448], [10.13, 5.887, 10.035], [3.934, 6.487, 6.069], [3.13, 7.98, 9.537], [9.583, 1.3, 7.396], [5.411, 6.386, 5.375], [4.66, 1.943, 6.349], [0.157, 7.94, 5.127], [6.974, 6.236, 5.846], [2.6, 9.877, 12.309], [3.175, 2.08, 9.631], [6.159, 3.509, 12.944], [1.915, 0.639, 7.585], [9.534, 1.0, 5.793], [1.792, 3.168, 7.714], [2.84, 7.321, 5.21], [8.152, 7.243, 8.408], [7.395, 0.229, 8.011], [2.162, 9.77, 5.324], [4.149, 7.168, 7.511], [7.429, 4.682, 5.528], [3.195, 5.057, 6.294], [1.643, 8.293, 5.707], [5.311, 8.722, 14.989], [5.423, 6.604, 9.91], [9.048, 9.944, 5.525], [7.467, 2.858, 7.441], [9.759, 6.565, 11.475], [6.433, 4.818, 11.937], [3.763, 5.613, 16.118], [4.41, 3.12, 7.438], [1.981, 0.748, 5.94], [6.412, 2.192, 10.387], [0.628, 1.854, 9.731], [5.415, 9.016, 8.786], [3.862, 5.047, 11.398], [7.337, 3.072, 5.833], [9.196, 7.953, 7.379], [1.437, 8.235, 7.304], [1.521, 8.794, 11.745], [3.997, 1.649, 17.203], [2.467, 6.475, 20.004], [2.17, 0.546, 24.445], [0.418, 6.945, 24.869], [9.299, 4.508, 15.944], [2.174, 9.793, 22.861], [5.546, 8.847, 18.959], [5.671, 9.8, 22.857], [9.17, 0.547, 24.443], [5.671, 7.273, 23.058], [9.124, 9.845, 20.605], [5.67, 0.55, 24.441], [0.136, 5.599, 20.13], [7.363, 3.292, 21.216], [5.67, 2.023, 23.051], [7.371, 2.071, 19.369], [7.422, 8.387, 23.341], [7.421, 4.504, 24.814], [5.67, 5.799, 24.446], [0.422, 3.132, 23.343], [3.922, 4.504, 24.817], [0.489, 3.35, 21.242], [8.421, 0.668, 16.665], [2.046, 9.954, 20.777], [7.667, 5.68, 20.309], [7.545, 0.579, 20.859], [9.126, 3.205, 19.252], [3.937, 3.713, 21.101], [0.421, 4.502, 24.814], [9.171, 7.268, 23.048], [0.464, 8.509, 21.207], [7.424, 6.947, 24.868], [2.739, 1.068, 19.922], [7.422, 3.137, 23.34], [2.171, 7.265, 23.055], [9.257, 9.335, 16.22], [3.92, 8.385, 23.345], [9.158, 4.433, 20.77], [7.421, 9.755, 24.816], [0.419, 9.752, 24.811], [6.682, 10.245, 16.418], [2.171, 2.015, 23.053], [1.998, 8.903, 18.997], [5.204, 6.376, 19.844], [3.919, 6.945, 24.873], [5.816, 4.726, 20.721], [9.172, 2.018, 23.053], [7.354, 8.574, 21.137], [0.282, 0.494, 20.671], [2.059, 4.611, 20.68], [3.92, 3.136, 23.343], [4.594, 10.365, 16.023], [9.264, 8.334, 19.224], [3.863, 7.623, 19.022], [2.17, 5.796, 24.446], [5.67, 4.551, 22.859], [3.92, 1.696, 24.869], [3.922, 9.754, 24.818], [4.011, 2.363, 19.035], [7.42, 1.697, 24.866], [9.168, 9.796, 22.858], [9.177, 1.452, 15.103], [5.802, 9.882, 20.713], [9.172, 4.545, 22.857], [0.421, 1.694, 24.872], [8.915, 0.606, 18.728], [0.562, 7.365, 19.355], [7.36, 2.371, 17.341], [9.17, 5.798, 24.44], [7.338, 6.691, 16.892], [0.422, 8.382, 23.34], [2.173, 4.544, 22.862], [3.236, 6.291, 14.667], [5.228, 3.304, 10.196], [2.224, 3.506, 19.052], [7.164, 4.369, 16.318], [1.018, 1.252, 17.07], [7.415, 8.309, 15.513], [2.539, 4.566, 16.519], [4.182, 0.999, 12.456], [3.825, 6.766, 17.293], [3.907, 8.926, 21.1], [2.246, 7.369, 12.18], [7.24, 7.338, 18.967], [0.505, 1.992, 19.101], [1.212, 3.797, 14.443], [0.936, 9.447, 16.846], [6.909, 8.452, 11.637], [9.486, 3.198, 14.096], [5.424, 9.751, 12.363], [2.184, 5.247, 12.997], [0.564, 5.54, 15.9], [3.76, 0.961, 14.6], [2.945, 9.377, 16.268], [0.623, 7.161, 17.38], [5.136, 4.818, 16.001], [10.246, 2.572, 12.177], [7.196, 3.674, 14.175], [2.416, 2.458, 15.832], [5.385, 7.084, 12.365], [5.462, 1.076, 19.659], [3.969, 8.28, 13.413]]}, "structure_after_r2SCAN": {"cell_angstrom": [10.5, 10.5, 30.0], "elements": "O O O O Si O O Si O Si O Si O O O O O Si Si O O Si Si Si O Si O O O Si O O O Si Si O O O Si O Si O O Si O Si O O Si O O O O O Si O O O O O O Si O Si Si O O O Si O O Si O O Hf O O O O O Hf O Hf Hf O O O Hf Hf O Hf Hf O O Hf Hf O O O O O O O O O Hf O O Hf Hf O O O O O O O Hf O O O Hf Hf Hf O Hf Hf O O O Hf O O O Hf O O O Hf O Hf O Hf O O O O Lu O Lu O Eu O O O Eu Eu O Eu Lu Eu O Eu Lu O O O O O O Lu O O Lu", "tags": "111010101100111010101010011111110101000001110000000000011001110011110001112212122212112122222111111122121221212212112121112111222212211221112122111111111111111111111111111111", "positions_angstrom": [[2.138, 3.421, 11.306], [7.752, 8.143, 9.68], [6.583, 2.176, 11.984], [5.884, 2.443, 5.399], [0.568, 2.95, 10.869], [0.564, 1.267, 5.314], [5.855, 3.617, 18.724], [8.22, 1.629, 8.199], [8.877, 5.915, 9.024], [5.233, 5.839, 11.389], [4.979, 0.571, 7.165], [3.121, 4.092, 7.582], [8.173, 7.79, 13.148], [0.955, 9.033, 10.058], [0.038, 6.526, 13.961], [8.508, 2.124, 5.16], [-0.027, 8.822, 12.494], [9.2, 8.319, 5.777], [1.573, 8.004, 8.933], [8.0, 7.351, 5.17], [5.694, 0.852, 9.832], [5.835, 0.018, 8.418], [9.742, 7.395, 12.823], [1.862, 1.843, 8.677], [3.276, 1.653, 5.531], [4.554, 7.662, 8.957], [7.937, 2.165, 9.729], [3.266, 4.726, 9.048], [0.027, 4.31, 10.192], [3.56, 3.676, 10.295], [4.539, 3.217, 13.159], [0.896, 6.571, 9.255], [7.012, 6.582, 7.448], [10.148, 5.845, 9.987], [3.934, 6.487, 6.069], [3.103, 8.027, 9.522], [9.583, 1.3, 7.396], [5.411, 6.386, 5.375], [4.66, 1.943, 6.349], [0.157, 7.94, 5.127], [6.974, 6.236, 5.846], [2.396, 10.014, 12.215], [3.184, 2.057, 9.632], [6.092, 3.516, 12.916], [1.915, 0.639, 7.585], [9.534, 1.0, 5.793], [1.792, 3.168, 7.714], [2.84, 7.321, 5.21], [8.152, 7.243, 8.408], [7.395, 0.229, 8.011], [2.162, 9.77, 5.324], [4.149, 7.168, 7.511], [7.429, 4.682, 5.528], [3.195, 5.057, 6.294], [1.643, 8.293, 5.707], [5.388, 8.693, 14.72], [5.409, 6.672, 9.954], [9.048, 9.944, 5.525], [7.467, 2.858, 7.441], [9.849, 6.445, 11.477], [6.393, 4.834, 11.922], [3.787, 5.641, 15.905], [4.41, 3.12, 7.438], [1.981, 0.748, 5.94], [6.425, 2.229, 10.363], [0.622, 1.81, 9.7], [5.403, 9.029, 8.797], [3.829, 5.056, 11.353], [7.337, 3.072, 5.833], [9.196, 7.953, 7.379], [1.437, 8.235, 7.304], [1.389, 8.877, 11.658], [4.047, 1.566, 16.934], [2.518, 6.5, 19.741], [2.244, 0.589, 24.078], [0.491, 6.988, 24.502], [9.292, 4.458, 15.864], [2.247, 9.836, 22.494], [5.576, 8.893, 18.659], [5.744, 9.843, 22.49], [9.243, 0.59, 24.076], [5.744, 7.316, 22.691], [9.216, 9.864, 20.256], [5.744, 0.593, 24.075], [0.203, 5.584, 19.722], [7.436, 3.303, 20.877], [5.744, 2.066, 22.685], [7.44, 2.072, 19.049], [7.495, 8.43, 22.974], [7.494, 4.548, 24.447], [5.744, 5.843, 24.079], [0.495, 3.176, 22.976], [3.995, 4.547, 24.451], [0.553, 3.378, 20.898], [8.372, 0.536, 16.409], [2.116, 9.982, 20.421], [7.734, 5.668, 19.983], [7.626, 0.586, 20.504], [9.165, 3.201, 18.905], [4.015, 3.72, 20.757], [0.494, 4.546, 24.447], [9.244, 7.311, 22.681], [0.556, 8.533, 20.867], [7.497, 6.99, 24.501], [2.824, 1.074, 19.57], [7.495, 3.18, 22.973], [2.244, 7.309, 22.688], [9.18, 9.184, 16.005], [3.993, 8.428, 22.978], [9.237, 4.435, 20.403], [7.494, 9.798, 24.449], [0.492, 9.795, 24.445], [6.647, 10.151, 16.193], [2.244, 2.059, 22.686], [2.099, 8.92, 18.639], [5.267, 6.407, 19.604], [3.992, 6.988, 24.506], [5.894, 4.724, 20.369], [9.245, 2.062, 22.686], [7.422, 8.621, 20.805], [0.365, 0.499, 20.31], [2.118, 4.613, 20.335], [3.993, 3.179, 22.976], [4.614, 10.292, 15.767], [9.367, 8.339, 18.918], [3.928, 7.643, 18.807], [2.244, 5.839, 24.08], [5.743, 4.594, 22.492], [3.993, 1.739, 24.502], [3.995, 9.797, 24.451], [4.088, 2.392, 18.705], [7.493, 1.74, 24.5], [9.242, 9.839, 22.491], [9.149, 1.236, 14.836], [5.869, 9.932, 20.387], [9.245, 4.588, 22.49], [0.494, 1.737, 24.505], [9.004, 0.573, 18.404], [0.655, 7.379, 19.035], [7.364, 2.262, 17.049], [9.244, 5.842, 24.073], [7.332, 6.602, 16.595], [0.495, 8.425, 22.973], [2.246, 4.588, 22.495], [3.171, 6.345, 14.51], [5.22, 3.317, 10.179], [2.319, 3.517, 18.729], [7.136, 4.341, 16.184], [1.214, 1.239, 16.627], [7.396, 8.207, 15.226], [2.614, 4.551, 16.32], [4.052, 1.035, 12.106], [3.905, 6.796, 17.079], [3.972, 8.941, 20.772], [2.152, 7.483, 12.096], [7.325, 7.356, 18.644], [0.585, 1.981, 18.667], [1.193, 3.806, 14.302], [0.956, 9.403, 16.351], [6.736, 8.412, 11.54], [9.465, 3.099, 13.993], [5.214, 9.714, 12.083], [2.061, 5.323, 12.829], [0.568, 5.43, 15.769], [3.926, 0.923, 14.35], [2.935, 9.212, 15.518], [0.72, 7.147, 17.087], [5.158, 4.855, 15.723], [10.212, 2.472, 12.078], [7.175, 3.641, 14.114], [2.627, 2.496, 15.453], [5.278, 7.076, 12.408], [5.519, 1.148, 19.427], [3.812, 8.36, 13.384]]}, "run_times": ["melt and quench of 2 cells with the learned potential PET-MAD, 64 runs (174 atoms): 2,977 to 5,186 s each on 4 vCPUs (AMD EPYC, Intel Xeon).", "r²SCAN relaxation in VASP, 128 runs (174 atoms): 2,202 to 7,858 s each on 16 vCPUs (AMD EPYC, Intel Xeon).", "HSE06 single point in VASP, 4 runs (174 atoms): 1,638 to 2,605 s each on 16 vCPUs (AMD EPYC, Intel Xeon)."]}